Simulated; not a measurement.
{"step": "CHCHCCHO* → CHCHCCO* + H*", "face": "Cu(111)", "about": "Part of a network of reactions for the thermal atomic layer deposition of Cu on itself. The slab was cut from the crystal at rev-vdW-DF2's lattice (a = 3.608 Å), and is 6.2 Å thick, with its lowest 50% of atoms held. In rev-vdW-DF2's tests of this slab with Cl, CO and an adatom, a finer k-mesh than the energies' moved an energy of adsorption by up to 0.02 eV (1.4%), a wider cell (where the site was the same) by 0.03 eV (2.2%), and more held layers by 0.04 eV (3.0%), where the percentages are of those energies' mean size.", "method": "Plane-wave PAW DFT in our DFT code. rev-vdW-DF2 made the structures and vibrations, from starts that learned potentials proposed, and r²SCAN+rVV10, optB88-vdW and RPBE are single points on those structures. optB88-vdW is close kin to rev-vdW-DF2, so their agreement shows little, and RPBE has no dispersion, so it binds large fragments too weakly. A star marks what is adsorbed. Each fragment is alone in its cell on a clean face, where a film that grows is crowded and rough. Energies are electronic, with no zero-point energy unless they say so. The slab is Cu64, with its lowest 32 atoms held, in a cell of 0.90 nm² by 22.5 Å, with a dipole correction. Its k-mesh is 2×2 shifted for structures and 4×4 shifted for energies, which are extrapolated from a Gaussian smearing of 0.2 eV. Each energy had a search for lower electronic states. rev-vdW-DF2's also tested for a magnet, and the other methods have spin only where it found one. Wavenumbers are with the slab held still, so by the reduced mass the stretch of a bond to one of its atoms is too low, by up to about half where that atom is much the lighter. Reactants and products are each at their lowest found, and apart, from runs that aren't among those timed here. Atoms count as bonded within 1.22 times the sum of their covalent radii plus 0.1 Å, and hollows of different stacking aren't told apart.", "search": "The learned potential PET-MAD began 18 scans and 40 guesses with the bonds half made, and refined the lowest, which it also tried at 24 other places. Another learned potential climbed from 32 copies of the lowest tops. DFT tried 2 of the lowest paths, and a lower one may exist. Moves between sites and conformers are taken to be faster than the step. One calculator jumped between all these structures, which is the likely cause of any warning on its trajectory's energy.", "known_errors": ["Against 15 barriers of small molecules on Ru, Rh, Ir and NiAl, derived from measurements (three are those of functionals that match molecular beams, one of them RPBE), the mean absolute error was 0.41 eV (46% of the mean size) in rev-vdW-DF2, 0.50 (55%) in r²SCAN+rVV10, 0.35 (39%) in optB88-vdW and 0.16 (18%) in RPBE. On average rev-vdW-DF2 put the 7 from the gas 0.56 eV (77%) too low, the 5 splittings on the surface 0.29 eV (31%) too low and the 3 recombinations 0.28 eV (22%) too high. In rev-vdW-DF2, 29 differences between them of over 0.2 eV (0.87 on average) were 58% off, and 86% had the right sign. So rev-vdW-DF2 missed our pass mark (0.2 eV and 25%, with differences under 50% off and 85% right in sign). RPBE met it. Trends between faces are barely tested. No measured case had a halogen, a precursor or a large ligand, or was on Mo or a silicide.", "A random 162 steps were searched again on PET-MAD alone, about three times as hard and from another seed. In rev-vdW-DF2 its top was over 0.1 eV lower (about 14% of a typical barrier) in 24, and that much higher in 11. Only 10 of the lower ones were converged saddles that lead to the products, and those were at most 0.5 eV lower.", "As a test of the program alone, VASP made r²SCAN+rVV10 single points on the same structures for 1099 steps of smaller fragments without spin. Its barriers differed from our DFT code's by a mean 0.004 eV (0.6% of their mean size), and by at most 0.03."], "outcome": "The top is a saddle that was converged on DFT's forces, with a negative curvature along its mode. DFT relaxations from its two sides gave the structures before and after it. Those could stop at 0.05 eV/Å, so either may be a shelf and no true minimum.", "top_above_the_reactants_eV": {"rev-vdW-DF2": 0.98, "r²SCAN+rVV10": 1.04, "optB88-vdW": 1.05, "RPBE": 0.87, "range": "0.18 eV, 18% of their mean size (0.07 eV without RPBE)"}, "reaction_energy_eV": {"rev-vdW-DF2": 0.37, "r²SCAN+rVV10": 0.37, "optB88-vdW": 0.4, "RPBE": 0.22, "range": "0.18 eV, 53% of their mean size (0.03 eV without RPBE)", "signs": "agree"}, "rates": {"about": "By transition-state theory, at kT/h over the highest in free energy of the top and the two sides, with no tunnelling, diffusion or count of equivalent paths. Where two fragments meet, a constant is per site, and is to be multiplied by both coverages. The adsorbate's atoms vibrate harmonically on a rigid slab, with imaginary modes and those under 50 cm⁻¹ raised to that, which understates the entropy of what is loosely bound.", "°C": [200, 300, 400], "forward": {"rev-vdW-DF2_zero_point_change_to_the_top_eV": -0.18, "rev-vdW-DF2_prefactor_over_the_top_at_300_°C_per_s": "2.4e+13", "log10_rate_constant_per_s": {"rev-vdW-DF2": [4.7, 6.3, 7.4], "r²SCAN+rVV10": [4.1, 5.8, 7.0], "optB88-vdW": [4.0, 5.7, 6.9], "RPBE": [5.9, 7.3, 8.3], "range": [1.9, 1.6, 1.4], "range_without_RPBE": [0.7, 0.6, 0.5]}}, "backward": {"rev-vdW-DF2_zero_point_change_to_the_top_eV": -0.05, "rev-vdW-DF2_prefactor_over_the_top_at_300_°C_per_s": "3.9e+12", "log10_rate_constant_per_s": {"rev-vdW-DF2": [6.6, 7.7, 8.5], "r²SCAN+rVV10": [6.0, 7.2, 8.0], "optB88-vdW": [6.2, 7.3, 8.1], "RPBE": [6.2, 7.4, 8.2], "range": [0.6, 0.5, 0.5], "range_without_RPBE": [0.6, 0.5, 0.5]}}}, "in_rev-vdW-DF2": {"apart": {"CHCHCCHO*": "C to 3 Cu; C to 1 Cu; C to 2 Cu; O to 1 Cu", "CHCHCCO*": "C to 3 Cu; C to 1 Cu; C to 2 Cu", "H*": "H to 3 Cu"}, "along_the_path": {"before": {"eV_against_the_top_on_the_structures_mesh": -0.37, "parting_C6–H7_Å": 1.14, "bonded": "C to 3 Cu; C to 1 Cu; C to 2 Cu"}, "top": {"eV_against_the_top_on_the_structures_mesh": 0.0, "parting_C6–H7_Å": 1.59, "bonded": "C to 3 Cu (×2); C to 1 Cu; H to 2 Cu"}, "after": {"eV_against_the_top_on_the_structures_mesh": -0.5, "parting_C6–H7_Å": 2.62, "bonded": "C to 3 Cu; C to 1 Cu (×2); H to 3 Cu"}}, "at_the_top": {"bonds_to_the_slab_Å": {"C1–Cu(s)": [2.0, 2.17, 2.25], "C3–Cu(s)": [2.24], "C5–Cu(s)": [1.96, 2.22, 2.38], "H7–Cu(s)": [1.74, 1.81]}, "own_bonds_Å": {"C1–H2": 1.1, "C1–C3": 1.4, "C3–H4": 1.1, "C3–C5": 1.44, "C5–C6": 1.4, "C6–O8": 1.19}, "bader_charge_e": -0.97, "bader_charges_e": {"C1": -0.39, "H2": 0.04, "C3": -0.04, "H4": 0.05, "C5": -0.27, "C6": 0.88, "H7": -0.18, "O8": -1.05}, "work_function_eV": {"clean": 5.02, "with_it": 5.07}, "d_band_centre_of_the_bonded_atoms_when_clean_eV": -2.44, "largest_move_of_a_slab_atom_Å": 0.15, "wavenumbers_cm-1": "776i 53 91 186 191 232 288 303 375 454 531 681 724 761 907 960 1119 1179 1208 1236 1353 1821 2937 2982", "structure_Å": "C1 0.00 0.00 1.59; H2 0.85 0.30 2.23; C3 -1.24 0.22 2.20; H4 -1.29 0.74 3.16; C5 -2.49 -0.18 1.58; C6 -3.69 0.06 2.27; H7 -4.85 0.06 1.19; O8 -4.19 0.15 3.34; Cu(s) 1.20 0.93 0.04; Cu(s) 0.03 -1.32 0.09; Cu(s) -1.35 1.03 0.11; Cu(s) -2.59 -1.35 0.01; Cu(s) -3.91 0.99 0.07; Cu(s) -5.17 -1.29 0.02"}}, "run_times": ["a search for a fragment's poses with the learned potential PET-MAD (72 atoms): 863 s on 16 vCPUs (Intel Xeon).", "a search for a step's saddles with the learned potential PET-MAD (72 atoms): 748 s on 16 vCPUs (Intel Xeon).", "rev-vdW-DF2 search for a saddle and its ends in our DFT code, with the learned potential PET-MAD choosing the steps, 2 runs (72 atoms): 373 to 978 s each on 16 vCPUs (AMD EPYC, Intel Xeon).", "rev-vdW-DF2 relaxation of a slab in our DFT code (64 atoms): 33 s on 16 vCPUs (AMD EPYC).", "rev-vdW-DF2 single point on a slab in our DFT code, with a search for lower electronic states, 3 runs (64 to 72 atoms): 61 to 926 s each on 16 vCPUs (AMD EPYC, Intel Xeon).", "r²SCAN+rVV10 single point on a slab in our DFT code, with a search for lower electronic states, 2 runs (64 to 72 atoms): 156 to 312 s each on 16 vCPUs (AMD EPYC).", "optB88-vdW single point on a slab in our DFT code, with a search for lower electronic states, 2 runs (64 to 72 atoms): 51 to 166 s each on 16 vCPUs (AMD EPYC, Intel Xeon).", "RPBE single point on a slab in our DFT code, with a search for lower electronic states, 2 runs (64 to 72 atoms): 42 to 53 s each on 16 vCPUs (AMD EPYC).", "searches for saddles and their ends with a learned potential, and not DFT (72 atoms): 15 s on one shared H100.", "rev-vdW-DF2 force constants of an adsorbate by finite differences in our DFT code, 2 runs (72 atoms): 715 to 1,318 s each on 16 vCPUs (Intel Xeon)."]}